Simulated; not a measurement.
{"formula": "Sr2RhIr2", "space_group": "Immm", "property": "Mössbauer parameters", "of": {"nucleus": "193Ir"}, "method": {"name": "r²SCAN", "program": "dft", "known_error": "These runs use the DFT code's usual PAW data, as the ground state did."}, "notes": ["The hyperfine field rests on the calculated magnetic order, leaves out its orbital and dipolar parts, which can be as large, and isn't given as a value. It has hardly been tested at this nucleus, and may be several times off.", "Spin–orbit coupling is left out, which can move the gradients at and beside Ir. In our tests it moved some heavy elements' by next to nothing, and Bi's in Bi₂Se₃ by over half.", "The gradients are those of the magnetic state, whose order, uneven filling of the orbitals or slight distortion can give a site a gradient or an asymmetry that the structure's symmetry forbids.", "The remaining notes are on the crystal's structure and ground state.", "The magnetic orders were compared without spin–orbit coupling, which is strong on Rh, and can change which is lowest.", "r²SCAN can give a metal moments that are too large, or that the real one lacks, and can choose the wrong order."], "values": {"sites": {"Ir": {"isomer_shift_mm_per_s": 2.29, "quadrupole_splitting_mm_per_s": -2.34, "Vzz_1e21_V_per_m2": -15.2, "asymmetry": 0.13, "Vzz_axis": "along a", "contact_hyperfine_field_T": null}}}, "structure": {"cell": {"a": 4.705, "b": 4.959, "c": 9.701}, "sites": [["Sr", "4i", 0, 0, 0.3078], ["Rh", "2b", 0, 0.5, 0.5], ["Ir", "4g", 0, 0.2536, 0]], "relaxed_in": "r²SCAN", "starting_structure": "a calculated one from the Alexandria database"}, "ground_state": {"method": "r²SCAN", "program": "dft", "energy_above_hull_meV_per_atom": 13, "magnetic_order": "antiferromagnetic"}, "notes_on_the_results": {"notes": ["The parameters are for atoms at rest. Velocities are for the γ ray of 73 keV. The splitting has the sign of eQVzz, for the ground level's tabulated quadrupole moment Q of +751 mb (Stone, IAEA, INDC(NDS)-0833, 2021).", "At Ir the calculation gives a contact hyperfine field of size 0.8 T.", "By Löwdin's projections in the DFT code, Ir's d orbitals hold 7.97 electrons, and dxy + dx²−y² − (dxz + dyz)/2 − dz² is −0.12, with z along the axis of Vzz. These counts move charge from anions to cations, so they compare only between sites with like neighbours, and to about 0.03 electron. A positive imbalance makes Vzz more positive, but uneven p orbitals, which aren't counted, often outweigh it.", "The isomer shift is against Ir metal, from the density at the nucleus by a straight line that is fitted to the measured shifts of 7 sites. So few sites make the known error itself unsure, and five of them are complex ions, which we calculated in salts of our own choice."]}, "run_times": {"this_property": ["r²SCAN single point with electric field gradients (10 atoms, 1,944 k-points, spin-polarised): 6.3 min on 16 vCPUs (Intel Xeon).", "r²SCAN single point with electric field gradients on a coarser k-mesh as a check (10 atoms, 882 k-points, spin-polarised): 68 s on 16 vCPUs (Intel Xeon).", "r²SCAN single point (10 atoms, 480 k-points, spin-polarised): 80 s on 16 vCPUs (AMD EPYC).", "Together these used 2.3 vCPU-hours."]}}